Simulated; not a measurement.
{"formula": "CeAgNSe", "space_group": "P4/nmm", "property": "electric field gradients and quadrupole couplings", "method": {"name": "r²SCAN", "program": "dft", "known_error": "In our tests on 74 crystals, 83 quadrupole couplings of various elements lay typically 10% from the measured ones, and within 25% four times in five, though small ones can be far off."}, "notes": ["The gradients are for atoms at rest. Vzz is the tensor's principal value of largest size. A coupling is the size of eQVzz/h, for the isotope's tabulated quadrupole moment Q (Stone, IAEA, INDC(NDS)-0833, 2021).", "Spin–orbit coupling is left out, which can move the gradients at and beside Ce. In our tests it moved some heavy elements' by next to nothing, and Bi's in Bi₂Se₃ by over half.", "The remaining notes are on the crystal's structure and ground state.", "r²SCAN puts Cu's and Ag's filled d levels too high, so such a compound's gap is typically 0.6 to 1.1 eV too narrow, and can close."], "structure": {"origin_choice": 2, "cell": {"a": 4.007, "c": 9.441}, "sites": [["Ag", "2a", 0.75, 0.25, 0], ["Ce", "2c", 0.25, 0.25, 0.382], ["N", "2b", 0.75, 0.25, 0.5], ["Se", "2c", 0.25, 0.25, 0.7973]], "relaxed_in": "r²SCAN", "starting_structure": "a calculated one, made by putting other elements into a structure from the Materials Project or the Crystallography Open Database and relaxing it with the learned potential PET-OMat"}, "values": {"sites": {"Ag": {"Vzz_1e21_V_per_m2": -1.62, "asymmetry": 0.0}, "Ce": {"Vzz_1e21_V_per_m2": 15.9, "asymmetry": 0.0}, "N": {"Vzz_1e21_V_per_m2": 0.45, "asymmetry": 0.0, "Vzz_axis": "along c", "isotope": "14N", "quadrupole_coupling_size_MHz": 0.221, "highest_NQR_line_MHz": 0.165}, "Se": {"Vzz_1e21_V_per_m2": 12.0, "asymmetry": 0.0}}}, "ground_state": {"method": "r²SCAN", "program": "dft", "energy_above_hull_meV_per_atom": 36, "magnetic_order": "none"}, "notes_on_the_results": {"notes": ["By Löwdin's projections, N's p orbital along the axis of Vzz holds 1.33 electrons, and the two across it 1.30 each on average. These counts move charge from anions to cations, so they compare only between sites with like neighbours, and to about 0.03 electron. In our tests an imbalance of under 0.2 electron followed the gradient poorly."]}, "run_times": {"this_property": ["r²SCAN single point with electric field gradients (8 atoms, 256 k-points): 38 s on 4 vCPUs (Intel Xeon).", "r²SCAN single point (8 atoms, 256 k-points): 40 s on 4 vCPUs (Intel Xeon).", "Together these used 5.2 vCPU-minutes."]}}